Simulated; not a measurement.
{"formula": "Eu2H3Br", "space_group": "P-3m1", "property": "electric field gradients and quadrupole couplings", "method": {"name": "r²SCAN", "program": "dft", "known_error": "In our tests on 74 crystals, none a known magnet or with a U, 83 quadrupole couplings lay typically 10% from the measured ones, but small ones can be far off, and in four salts with nearly degenerate d orbitals Fe's Mössbauer splittings were mostly 1.6 to 3 times too large."}, "notes": ["The gradients are for atoms at rest. Vzz is the tensor's principal value of largest size. A coupling is the size of eQVzz/h, for the isotope's tabulated quadrupole moment Q (Stone, IAEA, INDC(NDS)-0833, 2021). A site's number counts its element's sites in the structure's order.", "Spin–orbit coupling is left out, which can move the gradients at and beside Eu. In our tests it moved some heavy elements' by next to nothing, and Bi's in Bi₂Se₃ by over half.", "We haven't compared a gradient at Eu with measurement, so the known error doesn't cover it.", "The gradients are those of the magnetic state, whose order, uneven filling of the orbitals or slight distortion can give a site a gradient or an asymmetry that the structure's symmetry forbids. Where it makes a site's atoms differ, the largest is given. An NQR line leaves out the hyperfine field of that order, which would split it.", "Our tests had no ²H.", "The remaining notes are on the crystal's structure and ground state.", "r²SCAN can make the volume of a compound of divalent Eu 5% too small.", "r²SCAN puts europium's filled 4f states too high, so the real gap may be much wider than r²SCAN's.", "r²SCAN can choose the wrong magnetic order, or give one to a crystal that really has none."], "caution": "The crystal's structure or ground state is in some doubt; see the notes after the results.", "values": {"sites": {"Eu": {"Vzz_1e21_V_per_m2": 8.73, "asymmetry": 0.0, "isotope": "151Eu", "quadrupole_coupling_size_MHz": 191, "highest_NQR_line_MHz": 57.2}, "H1": {"Vzz_1e21_V_per_m2": -0.022, "asymmetry": 0.0, "isotope": "2H", "quadrupole_coupling_size_MHz": 0.0015, "highest_NQR_line_MHz": 0.0011}, "H2": {"Vzz_1e21_V_per_m2": -0.091, "asymmetry": 0.0, "isotope": "2H", "quadrupole_coupling_size_MHz": 0.0063, "highest_NQR_line_MHz": 0.0047}, "Br": {"Vzz_1e21_V_per_m2": 3.45, "asymmetry": 0.0, "Vzz_axis": "along c (towards a neighbouring H)", "isotope": "79Br", "quadrupole_coupling_size_MHz": 25.8, "highest_NQR_line_MHz": 12.9}}}, "structure": {"cell": {"a": 4.06, "c": 7.079}, "sites": [["Eu", "2d", "1/3", "2/3", 0.1902], ["H", "1a", 0, 0, 0], ["H", "2d", "1/3", "2/3", 0.8522], ["Br", "1b", 0, 0, 0.5]], "relaxed_in": "r²SCAN", "starting_structure": "a calculated one from the Materials Project"}, "ground_state": {"method": "r²SCAN", "program": "dft", "energy_above_hull_meV_per_atom": 0, "magnetic_order": "ferromagnetic", "kind_of_order_is_decided_in_this_method": false}, "notes_on_the_results": {"notes": ["By Löwdin's projections, Br's p orbital along the axis of Vzz holds 1.74 electrons, and the two across it 1.79 each on average. These counts move charge from anions to cations, so they compare only between sites with like neighbours, and to about 0.03 electron. In our tests an imbalance of under 0.2 electron followed the gradient poorly.", "The remaining notes are on the crystal's structure and ground state.", "The magnetic order is undecided, since the lowest states are too close to rank with confidence.", "The gap depends on the order: in r²SCAN and on the same k-points, another state, with opposed spins and no net moment, has a gap that is 0.27 eV wider."]}, "run_times": {"this_property": ["r²SCAN single point with electric field gradients (6 atoms, 450 k-points, spin-polarised): 22 s on 4 vCPUs (AMD EPYC).", "r²SCAN single point (6 atoms, 450 k-points, spin-polarised): 28 s on 4 vCPUs (AMD EPYC).", "Together these used 3.3 vCPU-minutes."]}}